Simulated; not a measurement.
{"formula": "V4CrRu3", "space_group": "Pmmm", "property": "relaxed structure and formation energy", "method": {"name": "r²SCAN", "program": "dft", "known_error": "On magnetic metals in our tests, it missed measured formation enthalpies by 0.08 eV per atom and volumes by 2% on average. Its competing phases and elements may have used any of our builds. Put on one zero, their energies agreed within 0.13 meV per atom in nine of ten, but about one magnetic run in fifty ended in another state."}, "notes": ["A learned potential took the relaxation's first steps, and DFT finished it. No distortion of lower symmetry was looked for, except any that an order of spins or orbitals brings, so the crystal may be unstable against one.", "The hull is built from a list of measured and predicted phases of these elements, in the same method. Most of those were relaxed by a learned potential and then loosely by DFT, which in a few left the potential's cell as it was.", "In our tests the cohesive energies of 22 transition metals missed by 0.4 eV per atom on average, and a compound carries its elements' errors in proportion.", "The states at the Fermi level are averaged over about 0.1 eV.", "A label such as V1 counts that element's sites, in the structure's order.", "The formation energy is relative to bcc V, antiferromagnetic bcc Cr and hcp Ru.", "Our list of phases has no other structure of this formula, so none was compared.", "r²SCAN puts the magnetic metals Cr, Fe and Co too low in energy beside many of their compounds, so one that has been made can seem unstable, most of all where that element is among its competing phases. In our tests, the formation energies of CoSb, Co₂P, Zr₂Co, HfCo₂, FeGe, FeSi and Cr₃Si lay about 0.1 to 0.2 eV per atom above measured ones, but those of Pt's alloys with Cr or Fe (CrPt₃, FePt, FePt₃ and Fe₃Pt) lay about as far below.", "r²SCAN can give a metal moments that are too large, or that the real one lacks, and can choose the wrong order."], "structure": {"cell": {"a": 2.972, "b": 4.218, "c": 8.427}, "sites": [["V", "1a", 0, 0, 0], ["V", "1c", 0, 0, 0.5], ["V", "2r", 0, 0.5, 0.2409], ["Cr", "1f", 0.5, 0.5, 0], ["Ru", "1h", 0.5, 0.5, 0.5], ["Ru", "2s", 0.5, 0, 0.252]], "relaxed_in": "r²SCAN", "before_relaxation": {"source": "a calculated one from the Alexandria database", "space_group": "Pmmm", "cell": {"a": 2.976, "b": 4.243, "c": 8.432}, "sites": [["V", "1a", 0, 0, 0], ["V", "1c", 0, 0, 0.5], ["V", "2r", 0, 0.5, 0.2352], ["Cr", "1f", 0.5, 0.5, 0], ["Ru", "1h", 0.5, 0.5, 0.5], ["Ru", "2s", 0.5, 0, 0.2511]]}}, "values": {"formation_energy_eV_per_atom": -0.296, "energy_above_hull_meV_per_atom": 11, "cohesive_energy_eV_per_atom": 5.43, "band_gap_eV": 0.0, "states_at_fermi_level_per_eV_per_atom": 0.8, "unenhanced_sommerfeld_coefficient_mJ_per_K2_per_mol_of_atoms": 1.89, "density_g_per_cm3": 8.79, "volume_Å3_per_atom": 13.21, "magnetic_order": "ferrimagnetic", "kind_of_order_is_decided_in_this_method": true, "net_moment_μB_per_formula_unit": 1.54, "dimensions_of_bonding": 3, "is_polar": false, "nearest_neighbours_Å": {"V–Cr": 2.52, "V–Ru": 2.56}, "neighbours": {"V1": "4 Cr at 2.58 Å, 4 Ru at 2.59 Å and 6 V (4 at 2.93 and 2 at 2.97 Å)", "V2": "8 Ru (4 at 2.56 and 4 at 2.58 Å) and 6 V (2 at 2.97 and 4 at 3.04 Å)", "V3": "2 Cr at 2.52 Å, 6 Ru (4 at 2.58 and 2 at 2.64 Å) and 6 V (2 at 2.93, 2 at 2.97 and 2 at 3.04 Å)", "Cr": "8 V (4 at 2.52 and 4 at 2.58 Å), 2 Cr at 2.97 Å and 4 Ru at 2.99 Å", "Ru1": "8 V (4 at 2.58 and 4 at 2.64 Å) and 6 Ru at 2.97 Å", "Ru2": "8 V (2 at 2.56, 4 at 2.58 and 2 at 2.59 Å), 4 Ru at 2.97 Å and 2 Cr at 2.99 Å"}, "lowest_mixture_of_other_formulas": [{"formula": "V5Ru3", "space_group": "Cmmm", "share_of_atoms": 0.688, "formation_energy_eV_per_atom": -0.367, "structure_is_from": "Alexandria"}, {"formula": "V3Ru5", "space_group": "Pbam", "share_of_atoms": 0.188, "formation_energy_eV_per_atom": -0.29, "structure_is_by_analogy": true}, {"formula": "Cr", "share_of_atoms": 0.125}], "energy_above_that_mixture_meV_per_atom": 11}, "run_times": {"relaxation_and_ground_state": ["The learned potential PET-OMat, first guess at the structure, which DFT may not use (8 atoms): 9 s on 4 vCPUs (AMD EPYC).", "r²SCAN single point, 3 runs (8 atoms, spin-polarised): from 53 s (80 k-points) to 73 s (288 k-points, light settings) on 4 vCPUs (AMD EPYC), summing to 3.2 min.", "r²SCAN single point, 13 runs (16 atoms, spin-polarised, light settings): from 40 s (144 k-points) to 3.3 min (189 k-points) on 16 vCPUs (AMD EPYC), summing to 21 min.", "r²SCAN relaxation, 4 runs (spin-polarised): from 15 s (8 atoms, 288 k-points, 7 steps) to 41 s (16 atoms, 216 k-points, 6 steps) on 16 vCPUs (AMD EPYC), summing to 1.8 min.", "r²SCAN single point, 19 runs (8 atoms, light settings): from 9 s (288 k-points) to 29 s (288 k-points, spin-polarised) on 4 vCPUs (AMD EPYC), summing to 5.8 min.", "r²SCAN single point, 6 runs (spin-polarised): from 8 s (8 atoms, 840 k-points) to 51 s (16 atoms, 144 k-points, light settings) on 16 vCPUs (AMD EPYC), summing to 2.5 min.", "r²SCAN single point with band energies (8 atoms, 840 k-points, bands at 366 k-points, spin-polarised): 18 s on 16 vCPUs (AMD EPYC).", "Together these used 7.3 vCPU-hours."]}}